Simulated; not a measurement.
{"formula": "Cu3AuF8", "space_group": "P-1", "property": "magnetic ground state among collinear orders", "method": {"name": "r²SCAN+U (U = 3 eV on Cu)", "program": "dft", "known_error": "It can choose the wrong order, or give one to a crystal that really has none, and on three antiferromagnets of divalent Cu in our tests, r²SCAN with a U made the strongest coupling 1.3 to 1.9 times the measured one. Its competing phases and elements may have used one too. Put on one zero, their energies agreed within 0.13 meV per atom in nine of ten, but about one magnetic run in fifty ended in another state."}, "notes": ["The moments are spins alone, and a site's is that within a sphere whose radius is about 0.4 of its atom's shortest bond.", "A label such as Cu1 counts that element's sites, in the structure's order.", "The values with spin–orbit coupling rest on a further run, with no atom moved and the spins started along c. All the others leave it out.", "With spin–orbit coupling a gap in r²SCAN+U is usually too narrow, so it needn't be nearer the real one than the gap without.", "Where Cu is beyond divalent, the gap and the moments can be false: r²SCAN with a U gave both to LaCuO₃, whose films are paramagnetic metals (Wang et al., arXiv:2504.07369, 2025)."], "caution": "Some of these results are doubtful; see the notes after them.", "values": {"magnetic_order": "antiferromagnetic", "kind_of_order_is_decided_in_this_method": true, "net_moment_μB_per_formula_unit": 0.0, "site_moments_μB": {"Cu1": [0.8, -0.8], "Cu2": [0.77, -0.77], "Au": [0.55, -0.55], "F2": [0.03, -0.03]}, "with_spin_orbit": {"sizes_of_spin_moments_μB": {"Cu": 0.78, "Au": 0.53}}, "without_it_on_the_same_k_points": {"sizes_of_spin_moments_μB": {"Cu": 0.78, "Au": 0.55}}, "list_of_orders": [{"order": "the ground state's order (spins opposed in all of the Cu1–Cu2 pairs at 3.14 Å, all of the Cu2–Cu2 pairs at 3.37 Å, all of the Au–Cu2 pairs at 3.56 Å and none of the Cu1–Cu2 pairs at 4.03 Å)", "energy_meV_per_magnetic_atom": -0.6}, {"order": "spins opposed in half of the Cu1–Cu2 pairs at 3.14 Å, none of the Cu2–Cu2 pairs at 3.37 Å, all of the Au–Cu2 pairs at 3.56 Å and half of the Cu1–Cu2 pairs at 4.03 Å", "energy_meV_per_magnetic_atom": -0.3}, {"order": "Au opposed to Cu (spins opposed in none of the Cu1–Cu2 pairs at 3.14 Å, none of the Cu2–Cu2 pairs at 3.37 Å, all of the Au–Cu2 pairs at 3.56 Å and none of the Cu1–Cu2 pairs at 4.03 Å)", "energy_meV_per_magnetic_atom": 0}, {"order": "spins opposed in none of the Cu1–Cu2 pairs at 3.14 Å, all of the Cu2–Cu2 pairs at 3.37 Å, all of the Au–Cu2 pairs at 3.56 Å and all of the Cu1–Cu2 pairs at 4.03 Å", "energy_meV_per_magnetic_atom": 0.2}]}, "structure": {"cell": {"a": 5.392, "b": 5.345, "c": 5.976, "alpha": 105.6, "beta": 87.63, "gamma": 106.86}, "sites": [["Cu", "1a", 0, 0, 0], ["Cu", "2i", 0.2622, 0.5313, 0.8442], ["Au", "1f", -0.5, 0, 0.5], ["F", "2i", 0.1576, 0.7697, 0.1106], ["F", "2i", 0.2082, 0.7735, 0.6823], ["F", "2i", 0.3006, 0.2861, 0.5629], ["F", "2i", 0.3106, 0.2921, 0.0273]], "relaxed_in": "r²SCAN+U (U = 3 eV on Cu)", "starting_structure": "a calculated one from the Alexandria database"}, "ground_state": {"method": "r²SCAN+U", "program": "dft", "energy_above_hull_meV_per_atom": 65}, "notes_on_the_results": {"notes": ["By their coarse meshes of k-points, the list's energies can be several meV off.", "The crystal's relaxation moved far from the starting structure.", "Spins are opposed in all of the Cu1–Cu2 pairs at 3.14 Å and in none of the Cu2–Cu2 pairs at 3.31 Å. The pairs that F bridges at over 140° are Cu–F–Cu at 4.03 Å (147°), all parallel.", "This is the lowest state found from 26 collinear starts. The list's distances and energies, per Cu or Au atom, are from rougher runs with fewer k-points, on the structure relaxed from parallel spins. With the full k-points, and relaxed only where that promised a gain, this state lies 0.6 meV per Cu or Au atom below the state that parallel spins led to. Relaxing this order promised next to no gain, so its structure is the one to which the parallel start relaxed. Some spins of a parallel start turned over by themselves, so there is no relaxed parallel state to compare with. The list leaves out further states, from +0.5 up.", "The electrons with a U may settle in several states, and this is the lowest that a search found in this cell.", "The ground state's band edges weren't searched for again with spin–orbit coupling, so its gap with that may be too wide.", "The crystal has moments on Au, which has no U, and in our tests on such compounds the gap in r²SCAN+U was typically a third of HSE06's."]}}